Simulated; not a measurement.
{"formula": "CrN", "space_group": "P6_3/mmc", "property": "surface energy and work function", "of": {"face": "(1 0 -1 1)", "terminations": ["Cr, with CrN at 0.64 Å beneath it as cut", "CrN, with N at 0.47 Å beneath it as cut"]}, "method": {"name": "r²SCAN on a slab", "program": "dft", "known_error": "In our r²SCAN tests on four faces of Fe and Ni, work functions were 0.25 to 1.0 eV too low, and Fe's mean surface energy matched measurement; other magnets' are untested."}, "notes": ["The slab was started in the crystal's magnetic order, and no other was tried at the face.", "The surface stress is rough: in our test on one face of a metal, it went from 0.8 to 1.9 N/m with the mesh and the thickness.", "The moments are sizes, for each element's outermost atoms, however deep those lie. Each is within a sphere whose radius is about 0.4 of its atom's shortest bond, so a change in that bond at the face changes the value by that alone.", "The cut breaks 30.8 Cr–Cr (2.55 to 2.89 Å) and 30.8 Cr–N (2.06 to 2.09 Å) bonds per nm², for the two new faces together.", "The slab's two sides differ, so its energy and stress are their means, and any pair of numbers is in the order of the terminations.", "The slab is bare and stoichiometric. A learned potential (PET-OMat) chose its cut and starting positions, from which r²SCAN relaxed it, with its middle held. A reconstruction may have been missed, and no other thickness was tried.", "The remaining notes are on the crystal's structure and ground state.", "r²SCAN can give a metal moments that are too large, or that the real one lacks, and can choose the wrong order."], "caution": "Some of these results are doubtful; see the notes after them.", "structure": {"cell": {"a": 2.819, "c": 10.211}, "sites": [["Cr", "2a", 0, 0, 0], ["Cr", "2b", 0, 0, 0.25], ["N", "4f", "1/3", "2/3", 0.1231]], "relaxed_in": "r²SCAN", "starting_structure": "a guess, made by putting other elements into another crystal's structure, and relaxing or resizing it with learned potentials", "slab": {"atoms": 80, "thickness_A": 12.0, "surface_cell": {"a": 5.57, "b": 10.61, "gamma": 81.9}}}, "values": {"mean_surface_energy_J_per_m2": 2.07, "work_function_eV": [4.19, 4.84], "mean_tensile_surface_stress_averaged_over_directions_N_per_m": 1.5, "outer_atoms_move_out_from_slab_middle_A": [{"Cr": 0.02}, {"N": -0.2, "Cr": -0.35}], "moment_within_spheres_of_topmost_atoms_μB": [{"Cr": 2.03}, {"Cr": 1.92}], "their_moment_within_spheres_in_the_crystal_μB": [{"Cr": 2.19}, {"Cr": 1.98}]}, "ground_state": {"method": "r²SCAN", "program": "dft", "energy_above_hull_meV_per_atom": 223, "magnetic_order": "antiferromagnetic"}, "notes_on_the_results": {"notes": ["Relaxing moves N atoms by up to 1.3 Å, so the values are of a face that has rearranged, and may no longer end as it was cut.", "The remaining notes are on the crystal's structure and ground state.", "The crystal lies 223 meV per atom above another structure of this formula, a measured one (COD 9016422) in space group Fm-3m.", "In its magnetic order, a distortion strains the crystal by up to 2.6% and shifts atoms by up to 0.04 Å, which is averaged out in the structure that is given.", "The ground state's bands, in r²SCAN, touch or overlap only slightly, and that functional can close a real gap."]}, "run_times": {"this_property": ["The learned potential PET-OMat, first guess at the structure, which DFT may not use (16 atoms): 11 s on 4 vCPUs (AMD EPYC).", "The learned potential PET-OMat, screening and relaxations of candidate slabs, 5 runs: from 52 s (at most 96 atoms, 1 face) to 3.6 min (at most 96 atoms, 10 faces) on 16 vCPUs (AMD EPYC), summing to 9.2 min.", "r²SCAN relaxation in a fixed cell, 3 runs (spin-polarised, cell with vacuum): from 4.5 min (32 atoms, 56 k-points, 8 steps) to 37 min (80 atoms, 28 k-points, 21 steps) on 16 vCPUs (Intel Xeon), summing to 46 min.", "r²SCAN single point, 6 runs (spin-polarised): from 34 s (16 atoms, 1,596 k-points) to 8.8 min (80 atoms, 60 k-points, cell with vacuum) on 16 vCPUs (Intel Xeon), summing to 19 min.", "Together these used 20 vCPU-hours.", "These runs were for 3 cuts of its faces together."]}}